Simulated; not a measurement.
{"series": "AlBr*, on the clean faces of conductors", "what_changes": "the face", "about": "These values are gathered from the members' own records, and the series may have further members that aren't given here. A pair of members is compared in the methods that have both. The methods disagree on it if two put it in opposite orders, each by more than any stated margin, and it's otherwise too close to tell if one is within that margin. Signs are counted likewise. A percentage is null where the mean size is within the margin. Agreement between methods doesn't show that they're right.", "quantities": [{"quantity": "the energy of AlBr(g) → AlBr*, in eV", "methods_and_checks": ["Plane-wave PAW DFT. rev-vdW-DF2 made the structures and vibrations, from starts that learned potentials proposed, and r²SCAN+rVV10, optB88-vdW and RPBE are single points on those structures. optB88-vdW is close kin to rev-vdW-DF2, so their agreement shows little, and RPBE has no dispersion, so it binds large fragments too weakly. A star marks what is adsorbed. Each fragment is alone in its cell on a clean face, where a film that grows is crowded and rough. Energies are electronic, with no zero-point energy unless they say so. Against 9 binding energies of H, O and small molecules on Ru, Rh and Ir, derived from measurements, the mean absolute error was 0.33 eV (29% of the mean size) in rev-vdW-DF2, 0.49 (43%) in r²SCAN+rVV10, 0.33 (29%) in optB88-vdW and 0.29 (25%) in RPBE. In rev-vdW-DF2, all of them were too strong. RPBE's error is mostly that of NH₃ and two alkanes, which it binds too weakly or not at all. In rev-vdW-DF2, 7 differences between them of over 0.2 eV (0.61 on average) were 25% off, and 100% had the right sign. So rev-vdW-DF2 missed our pass mark (0.2 eV and 25%, with differences under 50% off and 85% right in sign). Trends between faces are barely tested. No measured case had a halogen, a precursor or a large ligand, or was on Mo or a compound. In all 26 whole reactions that were checked against tabulated enthalpies (of metal halides, carbonyls and RuO₄), all four methods put the way from the gaseous precursor to the film too far uphill, by a mean 1.6 to 1.9 eV a molecule (47% to 57% of the mean size). Their spread doesn't show this error, and how it's shared among the steps is unknown."], "members": [{"member": "Al₃Sc(111)", "rev-vdW-DF2": -2.04, "r²SCAN+rVV10": -2.55, "optB88-vdW": -1.99, "RPBE": -1.82}, {"member": "Al₃Ta(110)", "note": "It moves an atom of the slab by 0.83 Å, so it doesn't simply lie on the face as that was cut. In DFT 1 of its 5 starts didn't stay whole, and the lowest of those became Al* + Br*, so this minimum may be a high and short-lived one, whose energy is no guide to how strongly the face binds it.", "rev-vdW-DF2": -1.56, "r²SCAN+rVV10": -1.87, "optB88-vdW": -1.49, "RPBE": -1.14}, {"member": "Al₃Ti(110)", "rev-vdW-DF2": -2.11, "r²SCAN+rVV10": -2.55, "optB88-vdW": -2.02, "RPBE": -1.79}, {"member": "D0₂₃-ZrAl₃(110)", "note": "In DFT 1 of its 4 starts didn't stay whole, and the lowest of those became Al* + Br*, so this minimum may be a high and short-lived one, whose energy is no guide to how strongly the face binds it.", "rev-vdW-DF2": -1.92, "r²SCAN+rVV10": -2.38, "optB88-vdW": -1.82, "RPBE": -1.64}, {"member": "Mo(110)", "note": "In DFT 1 of its 3 starts didn't stay whole, and the lowest of those became Al* + Br*, so this minimum may be a high and short-lived one, whose energy is no guide to how strongly the face binds it.", "rev-vdW-DF2": -2.73, "r²SCAN+rVV10": -3.22, "optB88-vdW": -2.69, "RPBE": -2.41}, {"member": "Mo(111)", "note": "In DFT 1 of its 3 starts didn't stay whole, and the lowest of those became Al* + Br*, so this minimum may be a high and short-lived one, whose energy is no guide to how strongly the face binds it.", "rev-vdW-DF2": -3.64, "r²SCAN+rVV10": -4.26, "optB88-vdW": -3.52, "RPBE": -3.14}, {"member": "Mo(321)", "note": "In DFT 2 of its 4 starts didn't stay whole, and the lowest of those became Al* + Br*, so this minimum may be a high and short-lived one, whose energy is no guide to how strongly the face binds it.", "rev-vdW-DF2": -3.8, "r²SCAN+rVV10": -4.39, "optB88-vdW": -3.66, "RPBE": -3.16}, {"member": "W(110)", "rev-vdW-DF2": -2.85, "r²SCAN+rVV10": -3.41, "optB88-vdW": -2.78, "RPBE": -2.53}, {"member": "γ-TiAl(110)", "rev-vdW-DF2": -2.37, "r²SCAN+rVV10": -2.86, "optB88-vdW": -2.29, "RPBE": -2.05}], "agreement": {"margin": 0.05, "all methods but RPBE": {"on_each_member's_sign": {"agree": 9, "disagree": 0}, "on_each_pair's_order": {"agree": 35, "disagree": 0, "too_close_to_tell": 1}}, "all methods": {"on_each_member's_sign": {"agree": 9, "disagree": 0}, "on_each_pair's_order": {"agree": 34, "disagree": 0, "too_close_to_tell": 2}}, "r²SCAN+rVV10 against rev-vdW-DF2": {"on_each_member's_sign": {"agree": 9, "disagree": 0}, "on_each_pair's_order": {"agree": 35, "disagree": 0, "too_close_to_tell": 1}, "mean_difference": -0.497, "mean_absolute_difference_as_percent_of_the_mean_size": 19.4, "mean_absolute_difference_in_changes_between_members_as_percent_of_their_mean_size": 11.7}, "optB88-vdW against rev-vdW-DF2": {"on_each_member's_sign": {"agree": 9, "disagree": 0}, "on_each_pair's_order": {"agree": 35, "disagree": 0, "too_close_to_tell": 1}, "mean_difference": 0.0844, "mean_absolute_difference_as_percent_of_the_mean_size": 3.3, "mean_absolute_difference_in_changes_between_members_as_percent_of_their_mean_size": 4.2}, "RPBE against rev-vdW-DF2": {"on_each_member's_sign": {"agree": 9, "disagree": 0}, "on_each_pair's_order": {"agree": 34, "disagree": 0, "too_close_to_tell": 2}, "mean_difference": 0.371, "mean_absolute_difference_as_percent_of_the_mean_size": 14.5, "mean_absolute_difference_in_changes_between_members_as_percent_of_their_mean_size": 15.5}}}]}